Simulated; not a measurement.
{"formula": "C12H12Cl4N2O2U", "space_group": "P-1", "property": "band gap", "method": {"name": "HSE06, without phonons or spin–orbit coupling, but for the values that name the coupling", "program": "dft", "known_error": ""}, "notes": ["The change that spin–orbit coupling makes to the gap is from HSE06 made self-consistent with it.", "Coordinates of k are in the reciprocal axes of the conventional cell."], "structure": {"cell": {"a": 6.861, "b": 8.162, "c": 8.258, "alpha": 81.15, "beta": 74.78, "gamma": 65.74}, "sites": [["N", "2i", 0.4387, 0.3136, 0.7616], ["H", "2i", 0.1069, 0.7722, 0.5378], ["H", "2i", 0.1494, 0.3218, 0.4154], ["H", "2i", 0.2674, 0.5296, 0.914], ["H", "2i", 0.3322, 0.2534, 0.8202], ["H", "2i", 0.3869, 0.8978, 0.3947], ["H", "2i", 0.4672, 0.324, 0.2147], ["U", "1a", 0, 0, 0], ["C", "2i", 0.0998, 0.4579, 0.4512], ["C", "2i", 0.2393, 0.7013, 0.4371], ["C", "2i", 0.2595, 0.5386, 0.3837], ["C", "2i", 0.3922, 0.773, 0.3612], ["C", "2i", 0.4093, 0.471, 0.8146], ["C", "2i", 0.4425, 0.4512, 0.2578], ["O", "2i", 0.2217, 0.7979, 0.0366], ["Cl", "2i", 0.1632, 0.1962, 0.1147], ["Cl", "2i", 0.2351, 0.0384, 0.6939]], "relaxed_in": "r²SCAN+rVV10", "starting_structure": "a measured one from the Crystallography Open Database"}, "values": {"band_gap_eV": 3.12, "gap_type": "direct", "valence_top_at": "zone-boundary point k = (0, 0.5, 0)", "conduction_bottom_at": "zone-boundary point k = (0, 0.5, 0)", "least_direct_gap_eV": 3.12, "band_gap_with_spin_orbit_eV": 3.12, "least_direct_gap_with_spin_orbit_eV": 3.12}, "ground_state": {"method": "r²SCAN+rVV10", "program": "dft", "energy_above_hull_meV_per_atom": 175, "band_gap_eV": 2.43, "band_gap_with_spin_orbit_eV": 2.24, "magnetic_order": "none"}, "notes_on_the_results": {"notes": ["A uranyl group also absorbs light from about 2.5 eV (Skrodzki et al., 2018, Sci. Rep. 8, 11629), by an excitation within the group, which a band gap leaves out."]}, "run_times": {"this_property": ["HSE06 single point with band energies, 2 runs (33 atoms): 1.9 min (12 k-points, bands at 2 k-points) and 3.3 min (24 k-points, bands at 6 k-points) on 16 vCPUs.", "HSE06+SOC single point with band energies (33 atoms, 12 k-points, bands at 2 k-points): 17 min on 16 vCPUs (Intel Xeon).", "Together these used 6.0 vCPU-hours."]}}